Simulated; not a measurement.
{"formula": "RbRuAsO6", "space_group": "P312", "property": "relaxed structure and formation energy", "method": {"name": "r²SCAN", "program": "dft", "known_error": "On oxides and halides in our tests, it missed measured formation enthalpies by 0.07 eV per atom and volumes by 1% on average. Its competing phases and elements may have used any of our builds. Put on one zero, their energies agreed within 0.13 meV per atom in nine of ten, but about one magnetic run in fifty ended in another state."}, "notes": ["DFT took every step of the relaxation. No distortion of lower symmetry was looked for, except any that an order of spins or orbitals brings, so the crystal may be unstable against one.", "The hull is built from a list of measured and predicted phases of these elements, in the same method. Most of those were relaxed by a learned potential and then loosely by DFT, which in a few left the potential's cell as it was.", "In our tests the cohesive energies of 22 transition metals missed by 0.4 eV per atom on average, and a compound carries its elements' errors in proportion.", "The formation energy is relative to bcc Rb, hcp Ru, black As (not its usual form) and O₂ molecules.", "Our list of phases has no other structure of this formula, so none was compared."], "caution": "Some of these results are doubtful; see the notes after them.", "structure": {"cell": {"a": 5.075, "c": 6.185}, "sites": [["Rb", "1a", 0, 0, 0], ["Ru", "1d", "1/3", "2/3", 0.5], ["As", "1f", "2/3", "1/3", 0.5], ["O", "6l", 0.4263, 0.0072, 0.6778]], "relaxed_in": "r²SCAN", "before_relaxation": {"source": "a calculated one from the Alexandria database", "space_group": "P312", "cell": {"a": 5.162, "c": 6.283}, "sites": [["Rb", "1a", 0, 0, 0], ["Ru", "1d", "1/3", "2/3", 0.5], ["As", "1f", "2/3", "1/3", 0.5], ["O", "6l", 0.4275, 0.0058, 0.6787]]}}, "values": {"formation_energy_eV_per_atom": -1.266, "energy_above_hull_meV_per_atom": 62, "cohesive_energy_eV_per_atom": 4.26, "band_gap_eV": 0.46, "gap_is_direct": false, "least_direct_gap_eV": 0.47, "density_g_per_cm3": 4.3, "volume_Å3_per_atom": 15.33, "magnetic_order": "none", "dimensions_of_bonding": 3, "is_polar": false, "nearest_neighbours_Å": {"As–O": 1.85, "Ru–O": 1.9, "Rb–O": 2.93}, "neighbours": {"Rb": "6 O at 2.93 Å [RbO₆ octahedron, angles 79 to 102°; 6 more O at 3.54 Å]", "Ru": "6 O at 1.90 Å", "As": "6 O at 1.85 Å", "O": "1 As at 1.85 Å, 1 Ru at 1.90 Å (As–O–Ru 103°) and 1 Rb at 2.93 Å"}, "lowest_mixture_of_other_formulas": [{"formula": "RbAsO3", "space_group": "P2_1/c", "share_of_atoms": 0.556, "formation_energy_eV_per_atom": -1.665, "structure_is_from": "Alexandria"}, {"formula": "Ru2O5", "space_group": "C2/c", "share_of_atoms": 0.389, "formation_energy_eV_per_atom": -1.031, "structure_is_from": "Alexandria"}, {"formula": "O2", "space_group": "C2/m", "share_of_atoms": 0.056, "formation_energy_eV_per_atom": -0.028, "structure_is_from": "the Materials Project"}], "energy_above_that_mixture_meV_per_atom": 62, "lower_form_from_a_second_start": {"space_group": "C2", "cell": {"a": 5.142, "b": 8.505, "c": 6.339, "beta": 91.81}, "sites": [["Rb", "2a", 0, 0, 0], ["Ru", "2b", 0, 0.6712, 0.5], ["As", "2b", 0, 0.3273, 0.5], ["O", "4c", 0.1081, 0.4899, 0.6672], ["O", "4c", 0.1864, 0.1896, 0.6628], ["O", "4c", 0.2069, 0.799, 0.671]]}}, "notes_on_the_results": {"notes": ["With a gap as narrow as this crystal's, r²SCAN can put the wrong valley lowest, as it does in Ge.", "Through its 6 O, Ru shares edges with 3 As. Through its 6 O, As shares edges with 3 Ru. That count leaves out Rb.", "Started from a learned potential's guess instead, DFT relaxes the crystal into another form, with space group C2 and 15.40 Å³ per atom, which is 5 meV per atom lower, and which the energy above the hull doesn't count. That form is antiferromagnetic, with moments of up to 0.91 μB within atomic spheres.", "Neighbours in that form: Rb has 6 O (4 at 2.87 and 2 at 2.92 Å) [2 more O at 3.59 Å]. Ru has 6 O (2 at 1.85, 2 at 1.94 and 2 at 1.95 Å) [RuO₆ octahedron, angles 75 to 108°]. As has 6 O (4 at 1.82 and 2 at 1.90 Å) [AsO₆ octahedron, angles 80 to 101°]. O1 has 1 As at 1.82 Å, 1 Ru at 1.94 Å (As–O–Ru 102°) and 1 Rb at 2.87 Å. O2 has 1 As at 1.82 Å, 1 Ru at 1.95 Å (As–O–Ru 100°) and 1 Rb at 2.87 Å. O3 has 1 Ru at 1.85 Å, 1 As at 1.90 Å (Ru–O–As 101°) and 1 Rb at 2.92 Å.", "The other values and the later notes are of the crystal, and not of that form.", "No moments survive from a start with parallel spins.", "The band gap is indirect, from a point near k = (0.33, 0.33, 0.36) to a point near k = (0.34, 0.33, 0.18). At their nearest, the two edges' k-points lie 0.18 Å⁻¹ apart. The least direct gap lies at a point near k = (0.34, 0.33, 0.22). Here k is in the reciprocal axes of the conventional cell.", "In r²SCAN, a gap as narrow as this crystal's is often half the real one, or less."]}, "run_times": {"relaxation_and_ground_state": ["The learned potential PET-MAD, first guess at the structure, which DFT may not use (9 atoms): 12 s on 4 vCPUs (Intel Xeon).", "r²SCAN single point, 14 runs: from 10 s (9 atoms, 150 k-points, light settings) to 25 s (18 atoms, 75 k-points, spin-polarised, light settings) on 4 vCPUs (Intel Xeon), summing to 4.2 min.", "r²SCAN single point, 8 runs (spin-polarised): from 14 s (18 atoms, 96 k-points, light settings) to 1.9 min (36 atoms, 200 k-points) on 16 vCPUs (Intel Xeon), summing to 4.9 min.", "r²SCAN relaxation, 7 runs: from 18 s (9 atoms, 294 k-points, 8 steps) to 5.0 min (36 atoms, 84 k-points, spin-polarised, 15 steps) on 16 vCPUs (Intel Xeon), summing to 14 min.", "r²SCAN relaxation, 2 runs (9 atoms, 6 steps): 17 s (150 k-points) and 22 s (81 k-points) on 4 vCPUs (Intel Xeon).", "r²SCAN single point with band energies, 3 runs (9 atoms, 180 k-points): from 14 s (bands at 36 k-points) to 20 s (bands at 139 k-points) on 4 vCPUs (Intel Xeon), summing to 49 s.", "Together these used 5.5 vCPU-hours."]}}